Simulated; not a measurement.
{"property": "energy of a planar fault", "host": "ZnTe", "host_structure": "zinc-blende", "fault": "extrinsic stacking fault on (1 1 1)", "series": ["The extrinsic stacking fault on (1 1 1) in zinc-blende crystals", "Planar faults in zinc-blende ZnTe"], "definition": "The energy is the excess over the perfect crystal, for each unit of the fault's area.", "method": "r²SCAN, with plane waves and PAW, in a periodic cell of 32 atoms with no vacuum, and one fault in its 57 Å. The stacking defines the structure, so none was searched for. The atoms and the cell relaxed along the normal, keeping the threefold symmetry. The plane waves faded out smoothly about a cutoff of 360 eV, with Gaussian smearing of 0.01 eV, and energies are taken to zero width. It was relaxed on 6×6×1 k-points, and its energy is on 11×11×1. The DFT code's search for lower electronic states ran on each final structure, and included magnetic ones. HSE06, PBEsol and LDA repeated it as single points on r²SCAN's structures, at 300, 300 and 300 eV. The structures were scaled by 0.992 for PBEsol and 0.981 for LDA, which brings the pure host to that functional's own volume. HSE06 took the coarser mesh, and its energies add r²SCAN's change from that to the finer one. TASK gave band edges alone. There is no spin–orbit coupling, and no vibration or temperature. Neighbours are listed out to 3.23 Å, or to 1.22 times the nearest one's distance if that is more.", "known_errors": "Against measured intrinsic, I2 and single Shockley faults in 20 semiconductors, the median error was 10% (6 mJ/m²) in r²SCAN, 11% in HSE06, 18% in PBEsol and 29% in LDA. r²SCAN missed by a factor of 1.7 to 4.6 in ZnO, where it was low, and in GaN, InN, BeO, ZnS and ZnSe, where it was high. Other stackings' energies weren't checked. Cells half as long again moved 14 faults' energies by 1.2 mJ/m² (0.5%) on average, and at most by 9 (2.5%).", "fault_energy_mJ_per_m2": {"r2SCAN": 22.1, "HSE06": 17.3, "PBEsol": 21.0, "LDA": 23.0}, "agreement": "The methods agree on the sign. They span 5.7, or 27% of their mean size.", "band_edges": {"about": "These are one-electron levels of the repeated cell, with no exciton. Each shift is from the perfect crystal's edge, aligned by the atoms' potentials midway between faults, and a narrowing over the gap means that the bands overlap. r²SCAN looked for the edges at the crystal's valleys and along lines of the plane's zone, and the other functionals took its best k-points, which are in the cell's first two reciprocal vectors. A share is a level's within 6 Å of a fault's middle, where 25% of the atoms lie. A level that the fault binds weakly or repels depends on the faults' spacing, and on the field that their steps of potential leave between them. A shift away from the gap comes from the repetition, and a lone fault has none. Against 12 measured falls of an exciton's energy at stacking faults, HSE06's narrowing had a median error of 23% (0.03 eV). It was within 15% for six of seven faults in 4H-SiC and 78% too large for the (4,1) fault, and 31 to 52% too small in GaN, ZnO and GaAs. Other boundaries' levels weren't checked. Cells half as long again moved five narrowings by 0.02 eV (14%) on average, and more than doubled 3C-SiC's, which is polar.", "HSE06": {"perfect_gap_eV": 2.238, "narrowing_eV": -0.001, "last_filled_level": {"shift_eV": 0.006, "share_near_a_fault": 0.41, "k_in_the_plane": [0.0, 0.0]}, "first_empty_level": {"shift_eV": 0.007, "share_near_a_fault": 0.21, "k_in_the_plane": [0.0, 0.0]}}, "r2SCAN": {"perfect_gap_eV": 1.797, "narrowing_eV": 0.0, "last_filled_level": {"shift_eV": 0.008, "share_near_a_fault": 0.39, "k_in_the_plane": [0.0, 0.0]}, "first_empty_level": {"shift_eV": 0.008, "share_near_a_fault": 0.21, "k_in_the_plane": [0.0, 0.0]}}, "TASK": {"perfect_gap_eV": 2.664, "narrowing_eV": -0.002, "last_filled_level": {"shift_eV": 0.006, "share_near_a_fault": 0.37, "k_in_the_plane": [0.0, 0.0]}, "first_empty_level": {"shift_eV": 0.008, "share_near_a_fault": 0.2, "k_in_the_plane": [0.0, 0.0]}}, "agreement_on_the_narrowing": "Every method is within 0.01 of zero."}, "rise_in_an_electron's_potential_energy_across_the_fault_towards_the_cation_face_eV": {"r2SCAN": -0.018, "HSE06": -0.013, "PBEsol": -0.021, "LDA": -0.028}, "at_the_fault_r2SCAN": {"energy_for_each_cell_of_the_plane_meV": 22.3, "area_of_that_cell_ang2": 16.19, "on_the_coarser_mesh_mJ_per_m2": 22.0, "expansion_along_the_normal_ang": 0.035, "before_relaxing_mJ_per_m2": 22.8, "layers_by_cubic_or_hexagonal_stacking": "ccccccchchcccccc", "nearest_inequivalent_atoms": [{"element": "Zn", "height_ang": -4.87, "stacking": "hexagonal", "neighbours_ang": "3 Te at 2.649, 1 Te at 2.657", "bader_charge_e": 0.61}, {"element": "Te", "height_ang": -2.21, "stacking": "hexagonal", "neighbours_ang": "3 Zn at 2.649, 1 Zn at 2.657", "bader_charge_e": -0.61}, {"element": "Zn", "height_ang": -1.32, "stacking": "cubic", "neighbours_ang": "4 Te at 2.648", "bader_charge_e": 0.61}, {"element": "Te", "height_ang": 1.32, "stacking": "cubic", "neighbours_ang": "4 Zn at 2.648", "bader_charge_e": -0.61}, {"element": "Zn", "height_ang": 2.21, "stacking": "hexagonal", "neighbours_ang": "3 Te at 2.649, 1 Te at 2.657", "bader_charge_e": 0.61}, {"element": "Te", "height_ang": 4.87, "stacking": "hexagonal", "neighbours_ang": "3 Zn at 2.649, 1 Zn at 2.657", "bader_charge_e": -0.61}]}, "perfect_crystal_r2SCAN": {"space_group": "F-43m (216)", "unstrained_cell_to_which_the_indices_refer": {"a_ang": 6.114, "b_ang": 6.114, "c_ang": 6.114, "alpha": 90.0, "beta": 90.0, "gamma": 90.0}, "bulk_modulus_at_fixed_shape_and_sites_GPa": 50, "unstrained_gap_eV": 1.8, "atoms": [{"element": "Te", "neighbours_ang": "4 Zn at 2.648", "bader_charge_e": -0.61}, {"element": "Zn", "neighbours_ang": "4 Te at 2.648", "bader_charge_e": 0.61}]}, "structure_r2SCAN": {"space_group": "P3m1 (156)", "cell_ang": [[4.323, 0.0, 0.0], [2.162, 3.744, 0.0], [0.0, 0.0, 56.517]], "atoms_ang": ["Zn 0.000 0.000 -0.016", "Te 0.000 0.000 2.631", "Zn 4.323 2.496 3.514", "Te 4.323 2.496 6.161", "Zn 2.162 1.248 7.044", "Te 2.162 1.248 9.691", "Zn 0.000 0.000 10.574", "Te 0.000 0.000 13.221", "Zn 4.323 2.496 14.105", "Te 4.323 2.496 16.752", "Zn 2.162 1.248 17.635", "Te 2.162 1.248 20.282", "Zn 0.000 0.000 21.165", "Te 0.000 0.000 23.812", "Zn 4.323 2.496 24.700", "Te 4.323 2.496 27.356", "Zn 0.000 0.000 28.244", "Te 0.000 0.000 30.889", "Zn 2.162 1.248 31.776", "Te 2.162 1.248 34.433", "Zn 0.000 0.000 35.321", "Te 0.000 0.000 37.966", "Zn 4.323 2.496 38.849", "Te 4.323 2.496 41.496", "Zn 2.162 1.248 42.379", "Te 2.162 1.248 45.026", "Zn 0.000 0.000 45.909", "Te 0.000 0.000 48.556", "Zn 4.323 2.496 49.440", "Te 4.323 2.496 52.087", "Zn 2.162 1.248 52.970", "Te 2.162 1.248 55.617"]}, "run_times": ["r²SCAN relaxation of the perfect crystal, in the DFT code (2 atoms): 9 s on 8 vCPUs (AMD EPYC).", "r²SCAN relaxation of a fault, with single points of it and of the perfect crystal, in the DFT code (32 atoms): 389 s on 16 vCPUs (Intel Xeon).", "HSE06 single points on r²SCAN's structures, in the DFT code (32 atoms): 632 s on 16 vCPUs (Intel Xeon 6975P-C).", "PBEsol search for the perfect crystal's volume, in the DFT code (2 atoms): 5 s on 8 vCPUs (AMD EPYC).", "PBEsol single points on r²SCAN's structures, in the DFT code (32 atoms): 101 s on 16 vCPUs (Intel Xeon 6975P-C).", "LDA search for the perfect crystal's volume, in the DFT code (2 atoms): 3 s on 8 vCPUs (AMD EPYC).", "LDA single points on r²SCAN's structures, in the DFT code (32 atoms): 81 s on 16 vCPUs (AMD EPYC).", "TASK single points on r²SCAN's structures, in the DFT code (32 atoms): 369 s on 16 vCPUs (Intel Xeon 6975P-C)."]}